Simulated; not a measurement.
{"formula": "BaIn2Te4", "space_group": "I422", "property": "electronic permittivity and Born charges", "method": {"name": "HSE06 perturbation theory, with the ions held, on the structure from r²SCAN+rVV10", "program": "dft", "known_error": "In our tests of HSE06 on 19 crystals without moments, the electronic permittivity was typically 2% from the measured one, and at worst 35% too low."}, "notes": ["The indices and the reflectance, at normal incidence, hold well below the gap and above the vibrations, and the polarisability is by Clausius and Mossotti's relation. A single permittivity is a mean over directions, and the single index and the reflectance follow from the mean electronic permittivity. The principal indices are listed lowest first, and the birefringence is their spread.", "Tensors have x along a and y in the plane of a and b, and a Born tensor is that of the atom at its site's listed position, with a row for each direction of the field.", "The structure's stability wasn't tested in HSE06.", "The values leave out spin–orbit coupling.", "The remaining notes are on the crystal's structure and ground state.", "Without spin–orbit coupling, a narrow gap in r²SCAN+rVV10 of a compound of Sb, Te, Hg or Tl can be too wide as well as too narrow.", "With spin–orbit coupling a gap in r²SCAN+rVV10 is usually too narrow, so it needn't be nearer the real one than the gap without."], "caution": "Some of these results are doubtful; see the notes after them.", "structure": {"cell": {"a": 8.57, "c": 7.121}, "sites": [["Ba", "2a", 0, 0, 0], ["In", "4c", 0, 0.5, 0], ["Te", "8j", 0.32, 0.82, 0.25]], "relaxed_in": "r²SCAN+rVV10", "starting_structure": "a calculated one from the Materials Project"}, "values": {"electronic_permittivity": 7.45, "refractive_index": 2.73, "principal_refractive_indices": [2.578, 2.578, 3.011], "birefringence": 0.433, "reflectance_below_the_gap": 0.215, "electronic_polarisability_Å3_per_formula_unit": 42.6, "electronic_permittivity_tensor": [[6.64, 0, 0], [0, 6.64, 0], [0, 0, 9.06]], "born_charges_e": [{"site": "Ba", "mean": 2.82, "tensor": [[3.06, 0, 0], [0, 3.06, 0], [0, 0, 2.34]]}, {"site": "In", "mean": 2.82, "tensor": [[2.39, 0, 0], [0, 2.28, 0], [0, 0, 3.77]]}, {"site": "Te", "mean": -2.11, "tensor": [[-1.93, -0.24, -0.31], [-0.24, -1.93, 0.31], [-0.51, 0.51, -2.47]]}]}, "ground_state": {"method": "r²SCAN+rVV10", "program": "dft", "energy_above_hull_meV_per_atom": 12, "magnetic_order": "none"}, "notes_on_the_results": {"notes": ["Where the gap without exact exchange is narrow or closed, as it is here, HSE06's electronic permittivity can be far off.", "The remaining notes are on the crystal's structure and ground state.", "The crystal lies 12 meV per atom above another structure of this formula, one from the Materials Project in space group Cccm."]}, "run_times": {"this_property": ["HSE06 single point (7 atoms, 3×3×3 k-mesh): 11 s on 16 vCPUs (AMD EPYC).", "HSE06 DFPT permittivity and Born charges with their ground state (7 atoms, 3×3×3 k-mesh, further k-points of its own for the field's response): 1.9 min on 16 vCPUs (AMD EPYC).", "Together these used 34 vCPU-minutes."]}}